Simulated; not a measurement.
{"formula": "Ca5Sb2As2", "space_group": "Cmce", "property": "relaxed structure and formation energy", "method": {"name": "r²SCAN+rVV10", "program": "dft"}, "notes": ["A learned potential took the relaxation's first steps, and DFT finished it. No distortion of lower symmetry was looked for, except any that an order of spins or orbitals brings, so the crystal may be unstable against one.", "The values with spin–orbit coupling rest on a further run, with no atom moved. All the others leave it out.", "The hull is built from a list of measured and predicted phases of these elements, in the same method. Most of those were relaxed by a learned potential and then loosely by DFT, which in a few left the potential's cell as it was.", "A label such as Ca1 counts that element's sites, in the structure's order.", "The formation energy is relative to fcc Ca, rhombohedral Sb and grey As.", "Our list of phases has no other structure of this formula, so none was compared."], "caution": "Some of these results are doubtful; see the notes after them.", "structure": {"cell": {"a": 15.677, "b": 7.915, "c": 7.961}, "sites": [["Ca", "4a", 0, 0, 0], ["Ca", "16g", 0.1527, 0.171, 0.3383], ["Sb", "8f", 0, 0.1252, 0.626], ["As", "8d", 0.198, 0, 0]], "relaxed_in": "r²SCAN+rVV10", "before_relaxation": {"source": "a guess, made by putting other elements into another crystal's structure, and relaxing or resizing it with learned potentials", "space_group": "Cmce", "cell": {"a": 15.742, "b": 7.963, "c": 8}, "sites": [["Ca", "4a", 0, 0, 0], ["Ca", "16g", 0.1519, 0.1722, 0.3376], ["Sb", "8f", 0, 0.1258, 0.6262], ["As", "8d", 0.1993, 0, 0]]}}, "values": {"formation_energy_eV_per_atom": -1.282, "energy_above_hull_meV_per_atom": 0, "cohesive_energy_eV_per_atom": 3.81, "band_gap_eV": 0.44, "gap_is_direct": false, "least_direct_gap_eV": 0.78, "density_g_per_cm3": 3.99, "volume_Å3_per_atom": 27.44, "magnetic_order": "none", "formation_energy_with_spin_orbit_eV_per_atom": -1.282, "band_gap_with_spin_orbit_eV": 0.44, "least_direct_gap_with_spin_orbit_eV": 0.76, "dimensions_of_bonding": 3, "is_polar": false, "nearest_neighbours_Å": {"Sb–Sb": 2.82, "Ca–As": 2.99}, "neighbours": {"Ca1": "2 As at 3.10 Å and 4 Sb (2 at 3.13 and 2 at 3.14 Å)", "Ca2": "3 As (2 at 2.99 and 1 at 3.10 Å), 3 Sb (1 at 3.33, 1 at 3.35 and 1 at 3.36 Å) and 1 Ca at 3.36 Å", "Sb": "1 Sb at 2.82 Å and 8 Ca at 3.13 to 3.36 Å", "As": "7 Ca (4 at 2.99 and 3 at 3.10 Å)"}, "lowest_mixture_of_other_formulas": [{"formula": "Ca5As4", "space_group": "Cmce", "share_of_atoms": 0.5, "formation_energy_eV_per_atom": -1.366, "structure_is_by_analogy": true}, {"formula": "Ca5Sb4", "space_group": "Cmce", "share_of_atoms": 0.5, "formation_energy_eV_per_atom": -1.19, "structure_is_by_analogy": true}], "energy_above_that_mixture_meV_per_atom": -4}, "notes_on_the_results": {"notes": ["With a gap as narrow as this crystal's, r²SCAN+rVV10 can put the wrong valley lowest, as it does in Ge.", "Through its 2 As, Ca1 shares corners with 12 Ca (Ca–As–Ca 76 to 141°). Through its 3 As, Ca2 shares edges with 2 Ca, and corners with 14 Ca (Ca–As–Ca 76 to 153°). That count leaves out Sb.", "The relaxed crystal is itself among the listed phases, one built by analogy with a form of Ca₅Bi₂Sb₂.", "No moments survive from a start with parallel spins.", "The band gap is indirect, from the zone-boundary point k = (1, 0, 0) to a point near k = (0.02, 0.01, 0.47). The least direct gap lies at a point near k = (0.01, 0.34, 0.18). Here k is in the reciprocal axes of the conventional cell.", "In r²SCAN+rVV10, a gap as narrow as this crystal's is often half the real one, or less."], "on_the_method": {"known_error": "On compounds with a large volume per atom in our tests, it missed measured formation enthalpies by 0.06 eV per atom and volumes by 1.7% on average. Its competing phases and elements may have used any of our builds. Put on one zero, their energies agreed within 0.13 meV per atom in nine of ten, but about one magnetic run in fifty ended in another state."}}, "run_times": {"relaxation_and_ground_state": ["The learned potential PET-MAD, first guess at the structure, which DFT may not use (18 atoms): 20 s on 4 vCPUs (AMD EPYC).", "r²SCAN+rVV10 single point, 2 runs (18 atoms): 12 s (36 k-points) and 23 s (3×3×3 k-mesh, spin-polarised) on 4 vCPUs (AMD EPYC).", "r²SCAN+rVV10 single point (18 atoms, 90 k-points): 12 s on 16 vCPUs (AMD EPYC).", "r²SCAN+rVV10 relaxation (18 atoms, 36 k-points, 6 steps): 15 s on 16 vCPUs (AMD EPYC).", "r²SCAN+rVV10 single point with band energies, 6 runs (18 atoms, 48 k-points): from 12 s (bands at 15 k-points) to 23 s (bands at 78 k-points) on 16 vCPUs (AMD EPYC), summing to 92 s.", "r²SCAN+rVV10+SOC single point with band energies (18 atoms, 36 k-points, bands at 14 k-points): 22 s on 16 vCPUs (AMD EPYC).", "Together these used 41 vCPU-minutes."]}}